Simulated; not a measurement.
{"formula": "Ta", "space_group": "P-42_1m", "property": "plasma frequency and Fermi velocity", "method": {"name": "r²SCAN", "program": "The DFT code and BoltzTraP2 26.3.1", "known_error": "In our tests on 28 metals, its plasma frequencies missed the measured ones by 13% in the median and were mostly too high, most of all in the magnets Fe and FeSn, at 1.7 and 2.6 times the measured."}, "notes": ["BoltzTraP2 interpolated the bands from 672 irreducible k-points. The sums over the Fermi surface are at 300 K, without spin–orbit coupling. The plasma frequency is Drude's, unscreened. All electrons are taken to have one mean free path λ, which isn't calculated. Correlations that make electrons heavier are left out."], "structure": {"cell": {"a": 10.212, "c": 5.303}, "sites": [["Ta", "2c", 0, 0.5, 0.2526], ["Ta", "4e", 0.1051, 0.6051, 0.7532], ["Ta", "4e", 0.3187, 0.8187, 0.0003], ["Ta", "4e", 0.3188, 0.8188, 0.4987], ["Ta", "8f", 0.0345, 0.8717, 0.7524], ["Ta", "8f", 0.0674, 0.7607, 0.2523]], "relaxed_in": "r²SCAN", "starting_structure": "a measured one from the Crystallography Open Database"}, "values": {"plasma_frequency_eV": 1.77, "rms_fermi_velocity_1e5_m_per_s": 1.71, "resistivity_times_mean_free_path_1e-16_ohm_m2": 31.1, "lowest_plasma_frequency_eV": 1.69, "highest_plasma_frequency_eV": 1.93, "resistivity_times_mean_free_path_along_best_axis_1e-16_ohm_m2": 28.6, "resistivity_times_mean_free_path_along_worst_axis_1e-16_ohm_m2": 32.6}, "measured": ["Measured on Ta (Im-3m): plasma energy 6.2 eV."], "ground_state": {"method": "r²SCAN", "program": "dft", "energy_above_hull_meV_per_atom": 0, "magnetic_order": "none"}, "notes_on_the_results": {"notes": ["The plasma frequency is 1.69 eV in the ab plane and 1.93 along c, with a root mean square of 1.77.", "The resistivity times λ is 32.6 × 10⁻¹⁶ Ω m² in the ab plane and 28.6 along c, with a harmonic mean of 31.1.", "The remaining notes are on the crystal's structure and ground state.", "The crystal's structure is within 0.1 Å of space group P4_2/mnm."]}, "run_times": {"this_property": ["r²SCAN single point with band energies, 10 runs (30 atoms, 80 k-points): from 37 s (bands at 27 k-points) to 3.8 min (bands at 320 k-points) on 16 vCPUs (AMD EPYC), summing to 23 min.", "BoltzTraP2, band interpolation and Boltzmann transport, 5 runs (30 atoms, 17 bands): from 3 s (27 irreducible k-points) to 8 s (672 irreducible k-points) on 4 vCPUs (Intel Xeon), summing to 20 s.", "Together these used 6.2 vCPU-hours."]}}